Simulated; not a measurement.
{"formula": "IrO2", "space_group": "Pa-3", "property": "magnetocrystalline anisotropy and orbital moments", "method": {"name": "r²SCAN with spin–orbit coupling, by second variation with a local stand-in for r²SCAN's exchange–correlation kernel in the spins' response", "program": "dft", "known_error": "On 20 ferromagnetic metals in our tests, given their measured structures and orders, it had the measured easy direction for 15 and the anisotropy constant within a factor of two for 10, but another order can reverse its sign."}, "notes": ["These values belong to the calculated collinear order, which may well not be the real one, and another order would have others.", "The finest k-mesh has 432 points, with 74 empty bands and a smearing of 0.1 eV.", "By its cubic symmetry the crystal has no anisotropy of second order.", "The remaining notes are on the crystal's structure and ground state.", "A real form can lie above another if it is made at high pressure or temperature. DFT can also misrank two forms, as r²SCAN puts rutile above anatase, and hcp Co above bcc.", "Without a U, r²SCAN can turn an insulating oxide or halide with moments into a metal.", "r²SCAN can give a metal moments that are too large, or that the real one lacks, and can choose the wrong order."], "caution": "The crystal's structure or ground state is in some doubt; see the notes after the results.", "structure": {"cell": {"a": 4.884}, "sites": [["Ir", "4a", 0, 0, 0], ["O", "8c", 0.3494, 0.3494, 0.3494]], "relaxed_in": "r²SCAN", "starting_structure": "a calculated one from the Materials Project"}, "values": {"anisotropy_constant_MJ_per_m3": null}, "ground_state": {"method": "r²SCAN", "program": "dft", "energy_above_hull_meV_per_atom": 82, "magnetic_order": "ferromagnetic"}, "notes_on_the_results": {"notes": ["None of the figures below is given as a value, since it is an oxide or a halide that comes out as a metal, which is often false and then spoils the anisotropy.", "Spin–orbit coupling is added to the collinear state by second variation. In r²SCAN the spin moments within atomic spheres are Ir 0.28, O 0.13 μB. The net spin moment gives μ₀M = 0.26 T.", "Orbital moments within atomic spheres, in second variation, with the spins along a, and positive where parallel to the atom's spin: Ir 0.039; O 0.010 μB.", "The remaining notes are on the crystal's structure and ground state.", "The crystal lies 82 meV per atom above another structure of this formula, a measured one (COD 2101854) in space group P4_2/mnm.", "Spin–orbit coupling takes the ground state's density of states at the Fermi level from 0.48 to 0.61 per eV per atom."]}, "run_times": {"this_property": ["r²SCAN single point with force-theorem magnetic anisotropy (12 atoms, 432 k-points, spin-polarised): 55 s on 4 vCPUs (AMD EPYC)."]}}